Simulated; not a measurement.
{"series": "Ions by the loss of Cl from MCl3(hfac), in the gas", "what_changes": "the central atom, M", "about": "These values are gathered from the members' own records, and the series may have further members that aren't given here. A pair of members is compared in the methods that have both. The methods disagree on it if two put it in opposite orders, each by more than any stated margin, and it's otherwise too close to tell if one is within that margin. Signs are counted likewise. A percentage is null where the mean size is within the margin. Agreement between methods doesn't show that they're right.", "quantities": [{"quantity": "the threshold at 0 K of dissociative attachment, with the electron on what is lost, in eV", "methods_and_checks": ["A threshold is the least energy that an electron has to bring for the parts at rest, with no barrier or resonance calculated, and a negative one means that the step gives out energy. Single points in PySCF, in a triple-zeta basis with diffuse functions (quadruple zeta for CCSD(T)), on ωB97X-D3(BJ) structures, with a shared spin–orbit shift and, unless the value is vertical, zero-point energy. A member may never have been made. Each ion has the lowest form that any start reached. Other isomers weren't searched for, and may lie lower. Thresholds of attachment aren't checked against measurements."], "members": [{"member": "e⁻ + TiCl3(hfac) → TiCl2(hfac) + Cl⁻", "ωB97M-V": -0.73, "PBE0-D3(BJ)": -0.62, "r²SCAN-D4": -0.47, "B2GP-PLYP-D3(BJ)": -0.24}, {"member": "e⁻ + ZrCl3(hfac) → ZrCl2(hfac) + Cl⁻", "ωB97M-V": 0.12, "PBE0-D3(BJ)": 0.03, "r²SCAN-D4": 0.01, "B2GP-PLYP-D3(BJ)": 0.25}, {"member": "e⁻ + SiCl3(hfac) → SiCl2(hfac) + Cl⁻", "ωB97M-V": -1.11, "PBE0-D3(BJ)": -1.21, "r²SCAN-D4": -1.27, "B2GP-PLYP-D3(BJ)": -1.04}, {"member": "e⁻ + GeCl3(hfac) → GeCl2(hfac) + Cl⁻", "ωB97M-V": -0.61, "PBE0-D3(BJ)": -0.72, "r²SCAN-D4": -0.78, "B2GP-PLYP-D3(BJ)": -0.55}, {"member": "e⁻ + SnCl3(hfac) → SnCl2(hfac) + Cl⁻", "ωB97M-V": -0.17, "PBE0-D3(BJ)": -0.18, "r²SCAN-D4": -0.24, "B2GP-PLYP-D3(BJ)": -0.15}], "agreement": {"margin": 0.05, "all methods": {"on_each_member's_sign": {"agree": 4, "disagree": 0, "too_close_to_tell": 1}, "on_each_pair's_order": {"agree": 9, "disagree": 1}}, "PBE0-D3(BJ) against ωB97M-V": {"on_each_member's_sign": {"agree": 4, "disagree": 0, "too_close_to_tell": 1}, "on_each_pair's_order": {"agree": 9, "disagree": 1}, "mean_difference": -0.04, "mean_absolute_difference_as_percent_of_the_mean_size": 15.3, "mean_absolute_difference_in_changes_between_members_as_percent_of_their_mean_size": 17.5}, "r²SCAN-D4 against ωB97M-V": {"on_each_member's_sign": {"agree": 4, "disagree": 0, "too_close_to_tell": 1}, "on_each_pair's_order": {"agree": 9, "disagree": 1}, "mean_difference": -0.05, "mean_absolute_difference_as_percent_of_the_mean_size": 28.1, "mean_absolute_difference_in_changes_between_members_as_percent_of_their_mean_size": 31.5}, "B2GP-PLYP-D3(BJ) against ωB97M-V": {"on_each_member's_sign": {"agree": 5, "disagree": 0}, "on_each_pair's_order": {"agree": 9, "disagree": 1}, "mean_difference": 0.154, "mean_absolute_difference_as_percent_of_the_mean_size": 28.1, "mean_absolute_difference_in_changes_between_members_as_percent_of_their_mean_size": 33.4}}}, {"quantity": "the threshold at 0 K of dissociative ionisation, in eV", "methods_and_checks": ["A threshold is the least energy that an electron has to bring for the parts at rest, with no barrier or resonance calculated, and a negative one means that the step gives out energy. Single points in PySCF, in a triple-zeta basis with diffuse functions (quadruple zeta for CCSD(T)), on ωB97X-D3(BJ) structures, with a shared spin–orbit shift and, unless the value is vertical, zero-point energy. A member may never have been made. Each ion has the lowest form that any start reached. Other isomers weren't searched for, and may lie lower. The check that follows covers only the members that are marked as within it. On 16 measured thresholds of dissociative ionisation (of halomethanes, three hydrides and three carbonyls), ωB97M-V is off by a mean of 0.25 eV (2.1%), which passes the limit of 3% that was set beforehand, as do its trends."], "members": [{"member": "e⁻ + TiCl3(hfac) → TiCl2(hfac)⁺ + Cl + 2 e⁻", "ωB97M-V": 10.85, "PBE0-D3(BJ)": 10.81, "r²SCAN-D4": 10.87, "B2GP-PLYP-D3(BJ)": 10.88}, {"member": "e⁻ + SiCl3(hfac) → SiCl2(hfac)⁺ + Cl + 2 e⁻", "ωB97M-V": 10.13, "PBE0-D3(BJ)": 10.02, "r²SCAN-D4": 10.01, "B2GP-PLYP-D3(BJ)": 10.07}, {"member": "e⁻ + GeCl3(hfac) → GeCl2(hfac)⁺ + Cl + 2 e⁻", "ωB97M-V": 10.39, "PBE0-D3(BJ)": 10.27, "r²SCAN-D4": 10.27, "B2GP-PLYP-D3(BJ)": 10.32}, {"member": "e⁻ + SnCl3(hfac) → SnCl2(hfac)⁺ + Cl + 2 e⁻", "ωB97M-V": 10.92, "PBE0-D3(BJ)": 10.86, "r²SCAN-D4": 10.95, "B2GP-PLYP-D3(BJ)": 10.87}], "agreement": {"margin": 0.05, "all methods": {"on_each_member's_sign": {"agree": 4, "disagree": 0}, "on_each_pair's_order": {"agree": 5, "disagree": 0, "too_close_to_tell": 1}}, "PBE0-D3(BJ) against ωB97M-V": {"on_each_member's_sign": {"agree": 4, "disagree": 0}, "on_each_pair's_order": {"agree": 5, "disagree": 0, "too_close_to_tell": 1}, "mean_difference": -0.0825, "mean_absolute_difference_as_percent_of_the_mean_size": 0.8, "mean_absolute_difference_in_changes_between_members_as_percent_of_their_mean_size": 10.2}, "r²SCAN-D4 against ωB97M-V": {"on_each_member's_sign": {"agree": 4, "disagree": 0}, "on_each_pair's_order": {"agree": 6, "disagree": 0}, "mean_difference": -0.0475, "mean_absolute_difference_as_percent_of_the_mean_size": 0.7, "mean_absolute_difference_in_changes_between_members_as_percent_of_their_mean_size": 20.8}, "B2GP-PLYP-D3(BJ) against ωB97M-V": {"on_each_member's_sign": {"agree": 4, "disagree": 0}, "on_each_pair's_order": {"agree": 5, "disagree": 0, "too_close_to_tell": 1}, "mean_difference": -0.0375, "mean_absolute_difference_as_percent_of_the_mean_size": 0.5, "mean_absolute_difference_in_changes_between_members_as_percent_of_their_mean_size": 11.0}}}, {"quantity": "the threshold at 0 K of dissociative attachment, with the electron on what remains, in eV", "methods_and_checks": ["A threshold is the least energy that an electron has to bring for the parts at rest, with no barrier or resonance calculated, and a negative one means that the step gives out energy. Single points in PySCF, in a triple-zeta basis with diffuse functions (quadruple zeta for CCSD(T)), on ωB97X-D3(BJ) structures, with a shared spin–orbit shift and, unless the value is vertical, zero-point energy. A member may never have been made. Each ion has the lowest form that any start reached. Other isomers weren't searched for, and may lie lower. Thresholds of attachment aren't checked against measurements."], "members": [{"member": "e⁻ + TiCl3(hfac) → TiCl2(hfac)⁻ + Cl", "note": "In ωB97M-V, TiCl2(hfac)⁻ is a mixture of spins (⟨S²⟩ is 0.79, against 0.00 for a pure singlet), and no energy is corrected for that.", "ωB97M-V": -0.16, "PBE0-D3(BJ)": -0.08, "r²SCAN-D4": 0.16, "B2GP-PLYP-D3(BJ)": 0.36}, {"member": "e⁻ + SiCl3(hfac) → SiCl2(hfac)⁻ + Cl", "ωB97M-V": 0.24, "PBE0-D3(BJ)": 0.2, "r²SCAN-D4": 0.18, "B2GP-PLYP-D3(BJ)": 0.2}, {"member": "e⁻ + GeCl3(hfac) → GeCl2(hfac)⁻ (rearranged) + Cl", "note": "GeCl2(hfac)⁻ has 1 stretched or broken Ge–O bond (2.86 Å). So this value isn't comparable with an intact ion's.", "ωB97M-V": -0.69, "PBE0-D3(BJ)": -0.64, "r²SCAN-D4": -0.67, "B2GP-PLYP-D3(BJ)": -0.64}, {"member": "e⁻ + SnCl3(hfac) → SnCl2(hfac)⁻ + Cl", "ωB97M-V": -0.86, "PBE0-D3(BJ)": -0.82, "r²SCAN-D4": -0.77, "B2GP-PLYP-D3(BJ)": -0.97}], "agreement": {"margin": 0.05, "all methods": {"on_each_member's_sign": {"agree": 3, "disagree": 1}, "on_each_pair's_order": {"agree": 5, "disagree": 1}}, "PBE0-D3(BJ) against ωB97M-V": {"on_each_member's_sign": {"agree": 4, "disagree": 0}, "on_each_pair's_order": {"agree": 6, "disagree": 0}, "mean_difference": 0.0325, "mean_absolute_difference_as_percent_of_the_mean_size": 10.8, "mean_absolute_difference_in_changes_between_members_as_percent_of_their_mean_size": 9.7}, "r²SCAN-D4 against ωB97M-V": {"on_each_member's_sign": {"agree": 3, "disagree": 1}, "on_each_pair's_order": {"agree": 5, "disagree": 0, "too_close_to_tell": 1}, "mean_difference": 0.0925, "mean_absolute_difference_as_percent_of_the_mean_size": 25.1, "mean_absolute_difference_in_changes_between_members_as_percent_of_their_mean_size": 31.6}, "B2GP-PLYP-D3(BJ) against ωB97M-V": {"on_each_member's_sign": {"agree": 3, "disagree": 1}, "on_each_pair's_order": {"agree": 5, "disagree": 1}, "mean_difference": 0.105, "mean_absolute_difference_as_percent_of_the_mean_size": 36.9, "mean_absolute_difference_in_changes_between_members_as_percent_of_their_mean_size": 51.7}}}]}